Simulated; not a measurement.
{"formula": "Ni2PtBi6", "space_group": "P-31m", "property": "Bader charges", "method": {"name": "r²SCAN+rVV10, with Bader's analysis of the density", "program": "our DFT code", "known_error": "In our tests on over 100 crystals, our DFT code's and VASP's mean charges of an element differed by 0.01 e in the median, and by about 0.3 e at most, in perchlorates, where our DFT code's match a calculation with all the electrons."}, "notes": ["A Bader charge is not an oxidation state: in a salt it's usually smaller, and in an alloy it also counts how the atoms share the space.", "Our own script averages the atoms' charges, and gives any maximum of the density on a bond between two like atoms of a non-metal or metalloid to those atoms.", "Electrons between the atoms, as in an electride, count as an atom's unless the density has a maximum there.", "The values leave out spin–orbit coupling."], "structure": {"cell": {"a": 6.879, "c": 5.401}, "sites": [["Ni", "2c", "1/3", "2/3", 0], ["Pt", "1b", 0, 0, 0.5], ["Bi", "6k", 0.357, 0, 0.2583]], "relaxed_in": "r²SCAN+rVV10", "starting_structure": "a calculated one from the Alexandria database"}, "values": {"mean_charges_e": {"Ni": -0.31, "Pt": -0.83, "Bi": 0.24}, "mean_basin_volumes_Å3": {"Ni": 14.6, "Pt": 25.0, "Bi": 27.9}}, "ground_state": {"method": "r²SCAN+rVV10", "program": "our DFT code", "energy_above_hull_meV_per_atom": 25, "magnetic_order": "none"}, "run_times": {"this_property": ["Our DFT code, r²SCAN+rVV10 single point with Bader charges (9 atoms, 441 k-points): 49 s on 4 vCPUs (AMD EPYC)."]}}